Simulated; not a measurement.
{"formula": "Mn5AuS8", "space_group": "F-43m", "property": "magnetic moments under pressure", "method": {"name": "r²SCAN, from cells of slightly less and more volume with the shape and atoms relaxed, at 0 K", "program": "dft", "known_error": "In our tests of r²SCAN on three strongly magnetic metals, the net moment's fall with pressure was within 12% of the measured one in two of them, but three times too small in YFe₂, and in 29 crystals whose d ln m/d ln V was 1 or more, another meta-GGA found no magnetic order in half, and typically differed by a factor of two in the rest."}, "notes": ["r²SCAN can give V, Cr or Mn moments that are too large, or that the real metal lacks, and may then make it far too soft. In one test, on ten metals in which a third or more of the atoms were of those elements and had at least 1 μB, three bulk moduli were 24 to 43% below the measured ones, and the rest within 18%.", "The values leave out spin–orbit coupling.", "The remaining notes are on the crystal's structure and ground state.", "Without a U, r²SCAN can turn an insulating sulfide or selenide with moments into a metal, as r²SCAN did GaV₄S₈ in our tests, though most such metals had no gap in HSE06 either.", "r²SCAN can give a metal moments that are too large, or that the real one lacks, and can choose the wrong order.", "r²SCAN's large moments on Mn made several metals' volumes over 5% too large in our tests."], "caution": "The crystal's structure or ground state is in some doubt; see the notes after the results.", "values": {"log_moment_slope_with_log_volume": 0.62, "hydrostatic_bulk_modulus_GPa": 77.0}, "structure": {"cell": {"a": 10.16}, "sites": [["Mn", "4a", 0, 0, 0], ["Mn", "16e", 0.6257, 0.6257, 0.6257], ["Au", "4c", 0.25, 0.25, 0.25], ["S", "16e", 0.3875, 0.3875, 0.3875], ["S", "16e", 0.8656, 0.8656, 0.8656]], "relaxed_in": "r²SCAN", "starting_structure": "a calculated one from the Alexandria database"}, "ground_state": {"method": "r²SCAN", "program": "dft", "energy_above_hull_meV_per_atom": 34, "magnetic_order": "ferrimagnetic"}, "notes_on_the_results": {"notes": ["With 2% less and more volume (steps of 0.02 in ln V), and the shape and atoms relaxed, in the same magnetic order, the pressure changes by +1.60 and −1.48 GPa, which is a bulk modulus of 77.0 GPa.", "The integral of the spin density's size, which is 1.54 μB per atom, changes by −1.24% when squeezed and by +1.22% when stretched, so d ln m/d ln V is 0.62. The net moment doesn't change.", "The remaining notes are on the crystal's structure and ground state.", "The Mn ions lie on a symmetry axis and, by a rough count from the net moment, may have their d level partly filled, and no run started from a Jahn–Teller distortion that alternates from ion to ion. So r²SCAN could have missed a gap that needs such a distortion, or an order of the orbitals or charges."]}, "run_times": {"this_property": ["r²SCAN relaxation in a fixed cell, 3 runs (14 atoms, 7×7×7 k-mesh, spin-polarised): from 14 s to 56 s (both of those: 3 steps) on 16 vCPUs, summing to 95 s."]}}